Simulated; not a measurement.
{"molecule": "Rh(acac)(chd)", "what": "How (acetylacetonato)(1,3-cyclohexadiene)rhodium ionises, takes up an electron and breaks into ions, in the gas", "formula": "C11H15O2Rh", "ligands": {"acac": "acetylacetonato", "chd": "1,3-cyclohexadiene"}, "about": "Each species is calculated as one molecule in vacuum, in its lowest form found. Molecules are chosen to fill series, and some have never been made.", "series": ["The ions of M(acac)(chd), in the gas", "The ions of Rh(chd)X, in the gas", "The ions of Rh(acac)L (L neutral), in the gas", "Ions by the loss of acac from M(acac)(chd), in the gas", "Ions by the loss of X from Rh(chd)X, in the gas", "Ions by the loss of acac from Rh(acac)L (L neutral), in the gas", "Ions by the loss of chd from M(acac)(chd), in the gas", "Ions by the loss of chd from Rh(chd)X, in the gas", "Ions by the loss of L from Rh(acac)L (L neutral), in the gas"], "method": {"program": "PySCF 2.15.1, with density fitting. Our own code converges most of its orbitals, by direct minimisation, moves the atoms, and does some of its sums in a faster order.", "structures": "Relaxed in ωB97X-D3(BJ) and def2-TZVP (def2-SVP on C and H past 12 atoms), with core potentials beyond Kr, and with diffuse s and p functions for an anion. Differences of its forces gave the harmonic vibrations. Hirshfeld's charges and spins rest on spherical, spin-restricted Hartree–Fock atoms in their ground configurations, with fractional fillings.", "search": "A neutral's shapes, conformers and spins were searched with the learned potential OrbMol-v2, and then with DFT. Each ion was relaxed in its likely spins, first in def2-SVP, from the neutral's structure, from forms that the potential proposed and, with up to 8 atoms, from stretched and bent ones. It's the lowest form that any start reached, even if its bonds changed. Other isomers weren't searched for, and may lie lower. For Rh(chd)⁻, a low form with other bonds that the search had passed over was then tried in ωB97M-V. Whatever its spin, such a further form is given only if, with the shared terms, it's over 0.05 eV below the first in ωB97M-V, and below it in another functional too.", "energies": "Differences of single points on those structures, with all electrons and scalar relativity (X2C), in x2c-TZVPPall with diffuse s, p and d functions (on H, x2c-TZVPall with a diffuse s). Each electronic state is the lowest found in ωB97X-D3(BJ), and the other methods start from it. Open shells are unrestricted, and so is a singlet where that was found to lower it. The main method is ωB97M-V, whose VV10 term is added after convergence, and B2GP-PLYP is a double hybrid. Each species has the spin that is lowest in ωB97M-V, unless all three other functionals put another lower. PBE0, and r²SCAN more so, tend to spread a hole or an extra electron too widely, which makes such ions too stable. An anion counts only if it holds its electron, in ωB97M-V and at its own structure, since the energy of one that doesn't depends on the basis.", "shared_terms": "Every method's value includes the same spin–orbit shift, from two-component X2C with Boettger's screening, in a split-valence basis, with 30% exact and 70% non-collinear Slater exchange, whose spin part is scaled where a transition metal's spin would otherwise change. In tests that scaling itself lowered a state by up to 0.14 eV (2% of an ionisation energy), and which states had it isn't recorded. The shift can also miss much of a degenerate level's lowering, which matters most in small radicals of heavy metals. Adiabatic values and thresholds are for 0 K, with the same unscaled zero-point energies. Vertical ones have none. An affinity is positive where the anion lies below the neutral.", "neutrals_whose_search_was_refined_in_PBE0-D3(BJ)_in_dft": ["Rh(acac)(chd)", "Rh(chd)", "acac", "Rh(acac)", "chd"]}, "checks_against_measurements": ["On 24 measured vertical ionisation energies of transition metals' compounds (d⁰ and d¹⁰ halides and oxides, metallocenes and two carbonyls), ωB97M-V is off by a mean of 0.22 eV (2.3%), which passes the limit of 5% that was set beforehand, as do its trends. It had no case like this one, so this counts as unchecked.", "On 23 measured adiabatic ionisation energies of transition metals' compounds (small oxides, carbonyls, Cp compounds and three monofluorides), ωB97M-V is off by a mean of 0.22 eV (2.9%), which passes the limit of 5% that was set beforehand, as do its trends. It had no case like this one, so this counts as unchecked.", "On 36 measured adiabatic electron affinities of transition metals' compounds (mostly oxides and carbonyls, with only two halides), ωB97M-V is off by a mean of 0.20 eV (9.8%), which passes the limit of 12% that was set beforehand, as do its trends. It had no case like this one, so this counts as unchecked.", "On 14 measured vertical detachment energies (two thirds of them of metal halides' closed-shell anions), ωB97M-V is off by a mean of 0.13 eV (2.7%), but that is too few to judge. It gave no value for 1 more. Its mean signed error is -2.0%, and its largest is 0.22 eV. Its differences between related molecules are 17% off, and 5 of the 5 that are clearly not zero have the right sign. The other methods' mean errors are PBE0-D3(BJ) 11.1% on 14, r²SCAN-D4 15.0% on 14, B2GP-PLYP-D3(BJ) 5.4% on 14, CCSD(T) 1.2% on 14.", "On 16 measured thresholds of dissociative ionisation (of halomethanes, three hydrides and three carbonyls), ωB97M-V is off by a mean of 0.25 eV (2.1%), which passes the limit of 3% that was set beforehand, as do its trends. It had no case like this one, so this counts as unchecked.", "Vertical affinities and the other thresholds have no check of their own."], "check_of_the_search": "120 of these molecules, of up to 25 atoms, were drawn at random and calculated again from other starts, with twice the search. Of 63 main-group ones, 59 kept their ionisation energies and adiabatic affinity within 0.05 eV (about 0.5% of an ionisation energy), and in 1 a value changed by over 0.2 eV or only one search found the ion. Of 57 with a transition metal, 54 kept their ionisation energies and adiabatic affinity within 0.05 eV (about 0.5% of an ionisation energy), and in none a value changed by over 0.2 eV or only one search found the ion.", "check_in_a_second_code": "Psi4 1.11 repeated ωB97M-V's single points for 56 small molecules drawn at random, from its own first guess and with no search for the electronic state. Of 99 adiabatic ionisation energies and affinities, 88 agree within 0.02 eV (about 0.2% of an ionisation energy, or 1% of an affinity), and 9 differ by over 0.1 eV. In 8 of those Psi4's total energies are the higher, as they would be if it stopped in a higher state. The median difference is 0.3 meV. ", "doubts": ["Some of these results are doubtful; see the notes after them."], "ionisation": {"vertical_ionisation_energy": {"eV": {"ωB97M-V": 7.26, "PBE0-D3(BJ)": 7.13, "r²SCAN-D4": 7.09, "B2GP-PLYP-D3(BJ)": 7.48}, "agreement": "They agree on its sign, and span 0.39 eV (5% of ωB97M-V's).", "of_which_eV": {"spin–orbit": -0.02}}, "adiabatic_ionisation_energy": {"eV": {"ωB97M-V": 6.96, "PBE0-D3(BJ)": 6.89, "r²SCAN-D4": 6.88, "B2GP-PLYP-D3(BJ)": 7.29}, "agreement": "They agree on its sign, and span 0.41 eV (6% of ωB97M-V's).", "of_which_eV": {"zero-point": 0.01, "spin–orbit": -0.03}}, "the_ion's_relaxation_from_the_neutral's_structure_in_ωB97M-V_eV": -0.31, "the_orbital_that_is_emptied_in_ωB97M-V": {"percent_on": {"Rh 4d": 84, "Rh 5s": 7}, "rms_radius_Å": 1.2, "without_that_electron_it_is_a": "doublet"}}, "attachment": {"adiabatic_electron_affinity": {"eV": {"ωB97M-V": 0.17, "PBE0-D3(BJ)": 0.14, "r²SCAN-D4": 0.19, "B2GP-PLYP-D3(BJ)": 0.0}, "agreement": "They leave its sign open, as one is within 0.05 eV of zero, and span 0.19 eV (112% of ωB97M-V's).", "of_which_eV": {"zero-point": 0.14, "spin–orbit": 0.0}}, "anion's_vertical_detachment_energy": {"eV": {"ωB97M-V": 0.84, "PBE0-D3(BJ)": 0.82, "r²SCAN-D4": 0.83, "B2GP-PLYP-D3(BJ)": 0.66}, "agreement": "They agree on its sign, and span 0.18 eV (21% of ωB97M-V's).", "of_which_eV": {"spin–orbit": 0.0}}, "the_extra_electron's_orbital_in_the_relaxed_anion_in_ωB97M-V": {"percent_on": {"Rh 4d": 45, "C 2p": 43, "beyond the free atoms' filled and partly filled shells": 4}, "rms_radius_Å": 2.0, "without_that_electron_it_is_a": "singlet"}, "notes": ["At the neutral's structure, Rh(acac)(chd)⁻ isn't bound in these calculations, so no vertical affinity is given."]}, "breaking": {"a_threshold_is": "The least energy that an electron has to bring, for two parts at rest in their lowest forms. An ion can appear later than that, since no barrier or rate of breaking is calculated, and attachment happens only at the molecule's resonances, which aren't calculated either. A negative threshold means that the step gives out energy. To break a bond into neutrals or an ion pair, an electron usually has to excite the molecule first, which can take several eV more than the energy given. Only the breaks that are listed were calculated, and another, such as one within a ligand or the loss of H2 or HX, may need less.", "breaks": [{"parts": [{"species": "Rh(chd)", "name": "(1,3-cyclohexadiene)rhodium", "spins": {"Rh(chd)": "doublet", "Rh(chd)⁺": "singlet", "Rh(chd)⁻": "triplet"}, "in_ωB97M-V_eV": {"adiabatic ionisation energy": 5.81, "adiabatic electron affinity": 0.29}}, {"species": "acac", "name": "the neutral radical of the acetylacetonato ligand", "spins": {"acac": "doublet", "acac⁺": "singlet", "acac⁻": "singlet"}, "in_ωB97M-V_eV": {"adiabatic ionisation energy, to acac⁺ (rearranged)": 8.28, "adiabatic electron affinity": 2.71}, "notes": ["acac⁺ has 1 new O–C contact at a bonding distance (1.54 Å).", "In the search's def2-SVP, the lowest form with the neutral's bonds is a triplet 1.3 eV higher, which may not be a minimum."]}], "thresholds": [{"bond dissociation energy at 0 K": "Rh(acac)(chd) → Rh(chd) + acac", "eV": {"ωB97M-V": 4.41, "PBE0-D3(BJ)": 4.46, "r²SCAN-D4": 4.7, "B2GP-PLYP-D3(BJ)": 4.86}, "agreement": "They agree on its sign, and span 0.45 eV (10% of ωB97M-V's).", "of_which_eV": {"zero-point": -0.18, "spin–orbit": 0.0}}, {"dissociative ionisation": "e⁻ + Rh(acac)(chd) → Rh(chd)⁺ + acac + 2 e⁻", "eV": {"ωB97M-V": 10.22, "PBE0-D3(BJ)": 10.22, "r²SCAN-D4": 10.43, "B2GP-PLYP-D3(BJ)": 10.45}, "agreement": "They agree on its sign, and span 0.23 eV (2% of ωB97M-V's).", "of_which_eV": {"zero-point": -0.12, "spin–orbit": 0.0}, "dissociation_energy_of_Rh(acac)(chd)⁺_into_these_in_ωB97M-V_eV": 3.26}, {"dissociative ionisation": "e⁻ + Rh(acac)(chd) → Rh(chd) + acac⁺ (rearranged) + 2 e⁻", "eV": {"ωB97M-V": 12.69, "PBE0-D3(BJ)": 12.83, "r²SCAN-D4": 13.12, "B2GP-PLYP-D3(BJ)": 13.17}, "agreement": "They agree on its sign, and span 0.48 eV (4% of ωB97M-V's).", "of_which_eV": {"zero-point": -0.15, "spin–orbit": 0.0}, "dissociation_energy_of_Rh(acac)(chd)⁺_into_these_in_ωB97M-V_eV": 5.73}, {"dissociative attachment": "e⁻ + Rh(acac)(chd) → Rh(chd)⁻ + acac", "eV": {"ωB97M-V": 4.12, "PBE0-D3(BJ)": 3.99, "r²SCAN-D4": 4.08, "B2GP-PLYP-D3(BJ)": 4.52}, "agreement": "They agree on its sign, and span 0.53 eV (13% of ωB97M-V's).", "of_which_eV": {"zero-point": -0.23, "spin–orbit": 0.0}, "dissociation_energy_of_Rh(acac)(chd)⁻_into_these_in_ωB97M-V_eV": 4.29}, {"dissociative attachment": "e⁻ + Rh(acac)(chd) → Rh(chd) + acac⁻", "eV": {"ωB97M-V": 1.7, "PBE0-D3(BJ)": 1.77, "r²SCAN-D4": 1.99, "B2GP-PLYP-D3(BJ)": 2.05}, "agreement": "They agree on its sign, and span 0.35 eV (21% of ωB97M-V's).", "of_which_eV": {"zero-point": -0.17, "spin–orbit": 0.0}, "dissociation_energy_of_Rh(acac)(chd)⁻_into_these_in_ωB97M-V_eV": 1.87}, {"ion pair": "e⁻ + Rh(acac)(chd) → Rh(chd)⁺ + acac⁻ + e⁻", "eV": {"ωB97M-V": 7.51, "PBE0-D3(BJ)": 7.53, "r²SCAN-D4": 7.72, "B2GP-PLYP-D3(BJ)": 7.64}, "agreement": "They agree on its sign, and span 0.21 eV (3% of ωB97M-V's).", "of_which_eV": {"zero-point": -0.11, "spin–orbit": 0.0}}]}, {"parts": [{"species": "Rh(acac)", "name": "(acetylacetonato)rhodium", "spins": {"Rh(acac)": "singlet", "Rh(acac)⁺": "doublet", "Rh(acac)⁻": "doublet"}, "in_ωB97M-V_eV": {"adiabatic ionisation energy": 6.99, "adiabatic electron affinity": 0.54}}, {"species": "chd", "name": "1,3-cyclohexadiene", "spins": {"chd": "singlet", "chd⁺": "doublet"}, "in_ωB97M-V_eV": {"adiabatic ionisation energy": 7.93}, "notes": ["No form of chd⁻ was found that holds its electron and lies less than 1 eV above chd, in ωB97X-D3(BJ) and without zero-point energy."]}], "thresholds": [{"bond dissociation energy at 0 K": "Rh(acac)(chd) → Rh(acac) + chd", "eV": {"ωB97M-V": 2.94, "PBE0-D3(BJ)": 3.19, "r²SCAN-D4": 3.49, "B2GP-PLYP-D3(BJ)": 3.69}, "agreement": "They agree on its sign, and span 0.75 eV (26% of ωB97M-V's).", "of_which_eV": {"zero-point": -0.1, "spin–orbit": -0.04}}, {"dissociative ionisation": "e⁻ + Rh(acac)(chd) → Rh(acac)⁺ + chd + 2 e⁻", "eV": {"ωB97M-V": 9.93, "PBE0-D3(BJ)": 10.02, "r²SCAN-D4": 10.2, "B2GP-PLYP-D3(BJ)": 10.57}, "agreement": "They agree on its sign, and span 0.64 eV (6% of ωB97M-V's).", "of_which_eV": {"zero-point": -0.08, "spin–orbit": -0.06}, "dissociation_energy_of_Rh(acac)(chd)⁺_into_these_in_ωB97M-V_eV": 2.97}, {"dissociative ionisation": "e⁻ + Rh(acac)(chd) → Rh(acac) + chd⁺ + 2 e⁻", "eV": {"ωB97M-V": 10.87, "PBE0-D3(BJ)": 11.0, "r²SCAN-D4": 11.21, "B2GP-PLYP-D3(BJ)": 11.69}, "agreement": "They agree on its sign, and span 0.82 eV (8% of ωB97M-V's).", "of_which_eV": {"zero-point": -0.13, "spin–orbit": -0.04}, "dissociation_energy_of_Rh(acac)(chd)⁺_into_these_in_ωB97M-V_eV": 3.91}, {"dissociative attachment": "e⁻ + Rh(acac)(chd) → Rh(acac)⁻ + chd", "eV": {"ωB97M-V": 2.41, "PBE0-D3(BJ)": 2.56, "r²SCAN-D4": 2.73, "B2GP-PLYP-D3(BJ)": 3.17}, "agreement": "They agree on its sign, and span 0.76 eV (32% of ωB97M-V's).", "of_which_eV": {"zero-point": -0.14, "spin–orbit": -0.03}, "dissociation_energy_of_Rh(acac)(chd)⁻_into_these_in_ωB97M-V_eV": 2.58}, {"ion pair": "e⁻ + Rh(acac)(chd) → Rh(acac)⁻ + chd⁺ + e⁻", "eV": {"ωB97M-V": 10.33, "PBE0-D3(BJ)": 10.36, "r²SCAN-D4": 10.45, "B2GP-PLYP-D3(BJ)": 11.17}, "agreement": "They agree on its sign, and span 0.84 eV (8% of ωB97M-V's).", "of_which_eV": {"zero-point": -0.17, "spin–orbit": -0.03}}]}], "notes": ["In ωB97M-V the lowest dissociative ionisation here is e⁻ + Rh(acac)(chd) → Rh(acac)⁺ + chd + 2 e⁻, at 9.93 eV. Another is lower in B2GP-PLYP-D3(BJ).", "In ωB97M-V the lowest dissociative attachment here is e⁻ + Rh(acac)(chd) → Rh(chd) + acac⁻, at 1.70 eV. It's the lowest in the other methods too."]}, "structures": [{"species": "Rh(acac)(chd)", "spin": "singlet", "in_ωB97X-D3(BJ)": {"parts": [{"part": "Rh", "count": 1, "Hirshfeld_charge_e": 0.33}, {"part": "acac", "count": 1, "distances_Å": {"Rh–O": [2.049, 2.049]}, "Hirshfeld_charge_e": -0.29}, {"part": "chd", "count": 1, "distances_Å": {"Rh–C": [2.066, 2.066, 2.108, 2.109]}, "Hirshfeld_charge_e": -0.04}], "angles_degrees": {"O–Rh–O": [90], "O–Rh–chd": [135]}, "zero_point_energy_eV": 6.544, "atoms_Å": "Rh 0.000 0.000 0.000; C 3.218 -2.683 -1.141; C 1.843 -2.237 -0.698; O 1.698 -0.978 -0.599; C 0.856 -3.208 -0.446; C -0.475 -2.942 -0.078; C -1.433 -4.097 0.107; O -0.984 -1.793 0.116; H 3.312 -3.775 -1.197; H 3.967 -2.285 -0.438; H 3.434 -2.247 -2.128; H 1.139 -4.253 -0.577; H -2.274 -3.980 -0.595; H -1.850 -4.057 1.125; H -0.957 -5.073 -0.055; C -1.764 1.998 -1.209; C -0.335 2.432 -1.593; C 0.684 1.902 -0.600; C 0.426 1.861 0.790; C -0.914 1.453 1.149; C -1.760 1.159 0.056; H -2.422 2.874 -1.064; H -2.216 1.405 -2.019; H -0.074 2.054 -2.593; H -0.252 3.532 -1.648; H 1.734 1.968 -0.904; H 1.212 1.939 1.546; H -1.170 1.215 2.185; H -2.689 0.624 0.282"}}, {"species": "Rh(acac)(chd)⁺", "spin": "doublet", "⟨S²⟩_in_ωB97M-V": 0.75, "spins_relaxed": ["doublet", "quartet"], "starts_relaxed": {"by the learned potential": 30, "by DFT": 3}, "in_ωB97X-D3(BJ)": {"parts": [{"part": "Rh", "count": 1, "Hirshfeld_charge_e": 0.59, "Hirshfeld_spin": 0.95}, {"part": "acac", "count": 1, "distances_Å": {"Rh–O": [1.989, 1.99]}, "Hirshfeld_charge_e": -0.05, "Hirshfeld_spin": 0.03}, {"part": "chd", "count": 1, "distances_Å": {"Rh–C": [2.161, 2.163, 2.213, 2.214]}, "Hirshfeld_charge_e": 0.46, "Hirshfeld_spin": 0.01}], "angles_degrees": {"O–Rh–O": [92], "O–Rh–chd": [134]}, "zero_point_energy_eV": 6.549, "atoms_Å": "Rh 0.000 0.000 0.000; C 3.145 -2.587 -1.301; C 1.783 -2.172 -0.822; O 1.652 -0.905 -0.642; C 0.783 -3.132 -0.614; C -0.528 -2.873 -0.193; C -1.509 -3.999 -0.033; O -1.010 -1.712 0.082; H 3.226 -3.673 -1.433; H 3.900 -2.248 -0.575; H 3.359 -2.084 -2.256; H 1.045 -4.171 -0.811; H -2.369 -3.824 -0.699; H -1.890 -4.001 0.999; H -1.063 -4.975 -0.261; C -1.747 1.821 -1.307; C -0.311 2.244 -1.703; C 0.709 2.006 -0.609; C 0.383 1.996 0.741; C -0.965 1.584 1.110; C -1.836 1.233 0.086; H -2.435 2.683 -1.335; H -2.157 1.095 -2.026; H 0.018 1.718 -2.613; H -0.270 3.317 -1.955; H 1.764 2.100 -0.883; H 1.150 2.105 1.512; H -1.206 1.383 2.158; H -2.766 0.723 0.354"}}, {"species": "Rh(acac)(chd)⁻", "spin": "doublet", "⟨S²⟩_in_ωB97M-V": 0.76, "spins_relaxed": ["doublet", "quartet"], "starts_relaxed": {"by the learned potential": 26, "by DFT": 4}, "in_ωB97X-D3(BJ)": {"parts": [{"part": "Rh", "count": 1, "Hirshfeld_charge_e": 0.25, "Hirshfeld_spin": 0.66}, {"part": "acac", "count": 1, "distances_Å": {"Rh–O": [2.133, 2.209]}, "Hirshfeld_charge_e": -0.57, "Hirshfeld_spin": 0.05}, {"part": "chd", "count": 1, "distances_Å": {"Rh–C": [2.08, 2.084, 2.102, 2.314]}, "Hirshfeld_charge_e": -0.68, "Hirshfeld_spin": 0.29}], "angles_degrees": {"O–Rh–O": [86], "O–Rh–chd": [128, 143]}, "zero_point_energy_eV": 6.405, "atoms_Å": "Rh 0.000 0.000 0.000; C 3.120 2.388 2.061; C 1.831 2.087 1.303; O 1.659 0.874 1.018; C 0.976 3.171 1.001; C -0.264 3.087 0.312; C -1.040 4.383 0.092; O -0.803 2.053 -0.141; H 3.248 3.458 2.282; H 3.976 2.033 1.466; H 3.118 1.820 3.005; H 1.294 4.162 1.332; H -1.199 4.525 -0.989; H -0.528 5.267 0.502; H -2.032 4.287 0.561; C -1.157 -2.400 1.644; C 0.271 -2.690 1.140; C 0.526 -2.003 -0.196; C -0.553 -1.700 -1.105; C -1.698 -1.116 -0.462; C -1.745 -1.175 0.963; H -1.795 -3.290 1.444; H -1.158 -2.266 2.740; H 1.011 -2.303 1.863; H 0.438 -3.787 1.072; H 1.493 -2.257 -0.656; H -0.448 -1.715 -2.195; H -2.482 -0.633 -1.058; H -2.576 -0.669 1.469"}}], "notes_on_the_results": {"doubts": ["The double hybrid lies 0.72 eV outside the other functionals' range for e⁻ + Rh(acac)(chd) → Rh(acac)⁻ + chd⁺ + e⁻. Either side may be wrong, as where one determinant describes a species badly.", "In the reference determinant of B2GP-PLYP-D3(BJ), Rh(chd)⁻ is a mixture of spins (⟨S²⟩ is 2.18, against 2.00 for a pure triplet), which makes B2GP-PLYP-D3(BJ) less sure.", "The methods disagree on the spin of Rh(acac): the triplet is lower in B2GP-PLYP-D3(BJ), by up to 0.03 eV. The relaxed Rh(acac) is taken as the singlet in every method.", "In ωB97M-V, Rh(acac) is a mixture of spins (⟨S²⟩ is 0.41, against 0.00 for a pure singlet), and no energy is corrected for that.", "The methods disagree on the spin of Rh(acac)⁻: the quartet is lower in B2GP-PLYP-D3(BJ), by up to 0.12 eV. The relaxed Rh(acac)⁻ is taken as the doublet in every method.", "In ωB97M-V, Rh(acac)⁻ is a mixture of spins (⟨S²⟩ is 1.20, against 0.75 for a pure doublet), and no energy is corrected for that."]}, "run_times": ["ωB97X-D3(BJ) relaxations of a neutral species, with its vibrations, and its single points in four functionals and with spin–orbit coupling, and its ions at that structure, its Hartree–Fock orbitals and its dipole in small fields, in PySCF (29 atoms): 2,796 s on 16 vCPUs (AMD EPYC).", "search over the ions' shapes, conformers and spins, with the learned potential OrbMol-v2, 5 runs (14 to 29 atoms): 49 to 170 s each on 4 vCPUs (AMD EPYC).", "ωB97X-D3(BJ) relaxations of a cation, with its vibrations, and its single points in four functionals and with spin–orbit coupling, in PySCF (29 atoms): 3,769 s on 16 vCPUs (AMD EPYC).", "ωB97X-D3(BJ) relaxations of an anion, with its vibrations, and its single points in four functionals and with spin–orbit coupling, in PySCF (29 atoms): 4,852 s on 16 vCPUs (Intel Xeon).", "ωB97X-D3(BJ) relaxations of a neutral species, with its vibrations, and its single points in four functionals and with spin–orbit coupling, and its ions at that structure, its Hartree–Fock orbitals and its dipole in small fields, in PySCF, 3 runs (14 to 15 atoms): 653 to 2,031 s each on 8 vCPUs (AMD EPYC).", "ωB97X-D3(BJ) relaxations of a cation, with its vibrations, and its single points in four functionals and with spin–orbit coupling, in PySCF, 3 runs (14 to 15 atoms): 431 to 1,425 s each on 8 vCPUs (AMD EPYC).", "ωB97X-D3(BJ) relaxations of an anion, with its vibrations, and its single points in four functionals and with spin–orbit coupling, in PySCF, 3 runs (14 to 15 atoms): 517 to 2,406 s each on 8 vCPUs (AMD EPYC, Intel Xeon).", "ωB97X-D3(BJ) relaxations of an anion, with a single point in ωB97M-V, in PySCF (15 atoms): 119 s on 4 vCPUs (AMD EPYC).", "ωB97X-D3(BJ) relaxations of a neutral species, with its vibrations, and its single points in four functionals and with spin–orbit coupling, and its ions at that structure, its Hartree–Fock orbitals and its dipole in small fields, in PySCF (14 atoms): 356 s on 4 vCPUs (AMD EPYC).", "ωB97X-D3(BJ) relaxations of a cation, with its vibrations, and its single points in four functionals and with spin–orbit coupling, in PySCF (14 atoms): 268 s on 4 vCPUs (AMD EPYC).", "ωB97X-D3(BJ) relaxations of an anion, in PySCF (14 atoms): 157 s on 4 vCPUs (AMD EPYC)."]}